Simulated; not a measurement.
{"material": "amorphous In₇₄W₁₅Sn₁₁ oxide", "family": "amorphous oxide semiconductors", "design": {"base": "In", "second": "Sn", "second_percent": 11, "third": "W", "third_percent": 15, "fourth": null, "fourth_percent": 0}, "nominal_atomic_percent": {"In": 26.62, "O": 64.03, "Sn": 3.96, "W": 5.4}, "method": "One cell of this glass, which learned potentials quenched from the melt and DFT then relaxed. One cell's values scatter about the glass's. Springs kept the hot anions from pairing. So fast a quench leaves more disorder than a real glass has, and the composition may really crystallise or unmix. VASP then calculated the cells in r²SCAN+rVV10 at one k-point, without spin. A cell counts as relaxed if no force is over 0.15 eV/Å. A learned potential proposes how the ions follow a strain or a field, and directions in which it slides are pinned. That can leave one cell's modulus a fifth too high. The moduli are Voigt's averages, an upper bound. Neighbours are counted within 1.32 times the cation's usual distance to its three nearest anions, and their means are over the cations. The mean bond length averages each kind of bond's median. The formation energy is from the elements' crystals and molecules, whose runs had their own cutoff and k-meshes, with no correction. The electrons' responses are plain r²SCAN's. ε∞ is from our DFT code, by perturbation theory on a 3×3×3 mesh, with the cells as VASP had relaxed them. The ions' part of κ is VASP's, with Born charges from a finite field at one k-point. The spectrum is VASP's, of independent electrons on a 3×3×3 mesh, with the empty bands raised by HSE06's shift. Tauc's line is fitted where α is 30,000 to 200,000 per cm, and no gap is given where it ends well below the cells' lowest transitions. The index is at 633 nm, from our DFT code's ε∞, with that spectrum's dispersion.", "check_against_measurements": {"summary": "Against measurements on dense films and bulk glasses of oxides and oxynitrides, this method's mean error, and its root-mean-square error in a change, were: density 1% low and 5% (45 cases); Young's modulus 18% low and 21% (29 cases); index 1% high and 3% (34 cases); dielectric constant κ 3% low and 37% (76 cases); Tauc gap 13% low and 23% (31 cases, and 1 with no value). Over amorphous materials of all sorts, they were 1% high and 2% for 50 bond lengths, and 1% high and 13% for 53 coordination numbers. No formation energy or thermal conductivity was compared. Those cases had ε∞ from VASP's finite field at one k-point, so the index and κ with our DFT code's ε∞ haven't been compared with measurements.", "properties": {"density": {"bar": "met", "least_change_taken_as_resolved": "12%"}, "Young's modulus": {"bar": "missed, with an error in a change of 21% (23% among films), against a bar of 11% and 64% for predicting no change", "least_change_taken_as_resolved": "26%"}, "refractive index": {"bar": "missed, with an error in a change of 4.1% among films, against a bar of 3.5% and 19% for predicting no change", "least_change_taken_as_resolved": "7%"}, "dielectric constant κ": {"bar": "missed, with an error in a change of 37% (45% among films), against a bar of 15% and 90% for predicting no change", "least_change_taken_as_resolved": "57%"}, "mean bond length": {"bar": "missed, with an error in a change of 2.7% among films, against a bar of 2% and 22% for predicting no change", "least_change_taken_as_resolved": "4%"}, "mean coordination number": {"bar": "missed, with an error in a change of 13% (15% among films), against a bar of 10% and 69% for predicting no change", "least_change_taken_as_resolved": "17%"}}}, "atoms_in_the_cell": {"In": 26, "O": 62, "Sn": 4, "W": 5}, "density_g_per_cm3": 6.958, "youngs_modulus_gpa": 108.792, "mean_coordination": 5.657, "mean_bond_length_angstrom": 2.106, "formation_energy_ev_per_atom": -1.892, "static_dielectric_constant": 16.86, "refractive_index": 2.159, "tauc_gap_ev": 3.088, "bulk_modulus_gpa": 105.508, "shear_modulus_gpa": 40.956, "electronic_dielectric_constant": 4.428, "hse06_gap_between_levels_at_gamma_ev": 2.859, "failures": [], "structure_from_the_learned_potential": {"cubic_cell_side_angstrom": 10.885, "positions_angstrom": {"In": [[6.941, 2.755, 2.212], [8.735, 10.469, 3.077], [8.641, 8.122, 5.304], [3.653, 3.525, 1.721], [8.513, 4.787, 10.685], [0.387, 0.144, 10.086], [5.47, 4.767, 10.085], [8.23, 2.671, 5.073], [5.315, 7.716, 6.315], [9.479, 5.237, 3.059], [10.305, 10.671, 6.363], [4.027, 1.304, 9.929], [2.281, 8.922, 8.517], [3.358, 6.875, 3.341], [5.612, 9.995, 3.214], [0.548, 6.403, 5.801], [10.57, 7.031, 8.772], [2.728, 6.588, 0.163], [7.443, 10.194, 7.985], [0.506, 8.478, 3.145], [2.032, 1.266, 7.424], [7.924, 5.468, 7.251], [9.316, 8.635, 0.119], [2.939, 5.242, 7.57], [9.22, 2.395, 8.061], [7.388, 0.54, 10.872]], "O": [[0.879, 5.901, 10.119], [3.544, 8.311, 10.103], [5.404, 10.695, 10.254], [1.818, 3.563, 8.761], [0.358, 2.275, 10.751], [8.832, 1.724, 3.178], [9.068, 6.753, 10.169], [4.541, 5.729, 6.252], [1.903, 7.36, 1.956], [10.109, 6.841, 4.192], [0.322, 4.078, 3.902], [10.877, 1.075, 8.154], [1.835, 7.671, 4.733], [3.41, 0.474, 5.866], [3.946, 2.029, 7.934], [3.763, 5.596, 9.364], [6.739, 4.799, 1.02], [3.086, 4.828, 3.798], [8.739, 1.12, 6.273], [2.349, 0.101, 9.209], [7.336, 9.363, 4.2], [5.6, 0.85, 4.595], [3.647, 8.725, 6.957], [5.198, 3.257, 3.087], [10.075, 9.614, 4.559], [7.218, 4.59, 8.966], [3.889, 10.775, 2.44], [9.7, 6.592, 6.961], [1.539, 6.992, 7.695], [7.573, 9.374, 10.198], [4.963, 2.933, 0.052], [4.386, 8.566, 4.4], [6.128, 8.52, 8.128], [2.524, 2.347, 3.277], [1.632, 4.693, 6.087], [4.271, 5.755, 1.391], [3.641, 3.077, 5.594], [10.028, 4.245, 1.287], [6.107, 6.83, 10.703], [2.03, 4.296, 0.669], [1.538, 10.19, 0.921], [8.991, 9.216, 7.119], [9.687, 8.858, 2.063], [8.997, 3.849, 6.604], [7.844, 4.139, 3.678], [0.137, 8.935, 9.607], [5.955, 0.549, 7.191], [5.691, 8.323, 1.723], [2.806, 1.637, 0.813], [7.999, 1.048, 8.981], [6.148, 3.137, 5.842], [6.908, 0.391, 2.021], [1.078, 2.043, 5.663], [8.142, 2.563, 0.521], [1.765, 10.159, 3.703], [0.476, 1.192, 2.489], [5.529, 6.145, 3.539], [7.129, 6.788, 5.898], [10.012, 4.085, 9.307], [9.563, 0.23, 0.5], [7.93, 6.668, 2.24], [1.333, 9.983, 6.764]], "Sn": [[9.943, 2.105, 1.461], [2.737, 9.487, 5.333], [4.95, 4.436, 4.717], [5.56, 8.673, 10.078]], "W": [[1.79, 3.334, 4.63], [2.193, 0.445, 2.11], [4.967, 1.534, 6.11], [0.856, 3.995, 10.174], [6.201, 6.556, 1.813]]}}, "structure_relaxed_by_dft": {"cubic_cell_side_angstrom": 10.863, "positions_angstrom": {"In": [[6.895, 2.742, 2.188], [8.766, 10.467, 2.982], [8.636, 8.133, 5.25], [3.637, 3.516, 1.747], [8.477, 4.734, 10.634], [0.323, 0.125, 10.089], [5.452, 4.701, 10.045], [8.239, 2.727, 5.046], [5.318, 7.71, 6.325], [9.473, 5.266, 3.017], [10.296, 10.689, 6.316], [4.014, 1.285, 9.959], [2.274, 8.915, 8.51], [3.375, 6.871, 3.347], [5.601, 9.976, 3.185], [0.567, 6.417, 5.777], [10.573, 7.011, 8.727], [2.718, 6.563, 0.159], [7.428, 10.13, 8.02], [0.543, 8.483, 3.133], [2.014, 1.319, 7.478], [7.923, 5.507, 7.255], [9.254, 8.486, 0.135], [2.932, 5.19, 7.548], [9.189, 2.403, 8.025], [7.376, 0.551, 10.856]], "O": [[0.855, 5.887, 10.114], [3.527, 8.285, 10.092], [5.412, 10.669, 10.19], [1.803, 3.517, 8.749], [0.338, 2.255, 10.726], [8.805, 1.741, 3.176], [8.991, 6.682, 10.033], [4.526, 5.732, 6.246], [1.924, 7.357, 1.953], [10.115, 6.844, 4.161], [0.313, 4.029, 3.852], [10.842, 1.068, 8.152], [1.862, 7.68, 4.726], [3.368, 0.493, 5.965], [3.982, 2.043, 7.963], [3.729, 5.518, 9.362], [6.713, 4.785, 1.018], [3.065, 4.819, 3.805], [8.749, 1.173, 6.235], [2.325, 0.105, 9.224], [7.357, 9.335, 4.079], [5.474, 0.816, 4.6], [3.669, 8.731, 6.977], [5.183, 3.259, 3.109], [10.079, 9.634, 4.503], [7.188, 4.521, 8.907], [3.888, 10.687, 2.324], [9.691, 6.626, 6.912], [1.572, 6.96, 7.68], [7.558, 9.334, 10.238], [5.004, 2.882, 0.116], [4.397, 8.575, 4.405], [6.124, 8.461, 8.158], [2.566, 2.301, 3.312], [1.582, 4.665, 6.077], [4.259, 5.731, 1.395], [3.609, 3.097, 5.634], [10.041, 4.267, 1.25], [6.082, 6.761, 10.646], [2.018, 4.277, 0.69], [1.481, 10.176, 0.936], [8.962, 9.233, 7.05], [9.712, 8.808, 2.034], [8.997, 3.895, 6.584], [7.838, 4.164, 3.623], [0.099, 8.897, 9.617], [5.99, 0.545, 7.174], [5.657, 8.3, 1.619], [2.775, 1.659, 0.823], [8.04, 1.01, 8.979], [6.143, 3.13, 5.832], [6.849, 0.449, 2.011], [1.054, 2.009, 5.663], [8.133, 2.597, 0.507], [1.802, 10.186, 3.723], [0.483, 1.235, 2.504], [5.534, 6.148, 3.527], [7.124, 6.798, 5.871], [9.999, 4.071, 9.268], [9.508, 0.257, 0.613], [7.94, 6.681, 2.154], [1.301, 9.91, 6.762]], "Sn": [[9.926, 2.146, 1.483], [2.75, 9.493, 5.364], [4.93, 4.433, 4.727], [5.544, 8.638, 10.115]], "W": [[1.772, 3.306, 4.632], [2.184, 0.44, 2.119], [4.959, 1.543, 6.143], [0.84, 3.979, 10.171], [6.186, 6.519, 1.781]]}}, "run_times": ["r²SCAN response to a field in our DFT code, 4 runs (97 to 101 atoms): 32 to 36 s each on one H100."]}